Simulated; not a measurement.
{"material": "amorphous Sr₀.₆Hf₀.₄O₁.₄ on SiGe", "family": "amorphous insulators on silicon, germanium and other cubic channels", "design": {"channel": "SiGe", "host": "Sr", "guest": "Hf", "share": 0.4, "nitrogen": 0}, "what": "one periodic stack of amorphous Sr₀.₆Hf₀.₄O₁.₄ and SiGe(001), with two interfaces", "formula": "Hf20Sr30Ge44O86Si44", "method": "A stack is periodic, with two abrupt interfaces on SiGe(001), and has no native oxide, interlayer, hydrogen or fixed charge. The insulator has just enough extra anions to take the electrons of the faces' cut bonds. The channel is an unstrained, ordered cell of eight atoms, and not a random alloy. The insulator was melted and quenched between the faces by the learned potential PET-MAD, with every mass set to 25 u, under restraints that keep the channel whole, its back bonds free of anions, the anions apart and the film unpolarised. Then r²SCAN relaxed it for up to about eight steps at one k-point, with the channel's inner planes held, and lined up the two sides by the potentials at their atoms. The insulator's edges are medians over 6 cells of the glass alone, which PET-MAD quenched and r²SCAN relaxed. They are from PBE0 with 1/ε∞ of exact exchange, in one snapshot of PET-MAD's zero-point and 300 K vibrations. The channel's edges are HSE06's at r²SCAN's lattice, with the valence edge raised as spin–orbit coupling raises r²SCAN's. The code is our DFT code, but for the channel's lattice and spin–orbit shift and the glass's ε∞, which are VASP's.", "check_against_measurements": {"summary": "This method failed its check, against internal photoemission from one group on 12 channels and photoemission from seven groups on silicon. Between channels, a change in the insulator's conduction edge over the channel's valence edge was 0.68 eV off (root mean square), where 0.5 was allowed and predicting no change gives 0.70. A change of insulator was 0.69 eV off for electrons, against 0.64, and 0.87 for holes, against 0.92. Without silica, both were about twice as far off as predicting no change. Against internal photoemission, the conduction edges of insulators other than silica lay 0.5 eV too low on silicon, on average, and 0.5 eV too high on germanium. Barriers for holes were 0.7 eV too high on average, and Al₂O₃'s and HfO₂'s on silicon 0.9 to 2.3 eV too high. Nine of the alloy channels weren't compared, SiGe among them. The channel's gap, which the barrier for electrons subtracts, is unchecked, as are the density, the permittivity and the bonds.", "properties": {}}, "caveats": ["The potential feels no long-range field, and it sets where the ions near the interface end up, and so the interface's dipole. Melting eight pairs again in r²SCAN moved their mean barriers by up to 0.7 eV, and the standard errors leave that out.", "A stack has a gap if r²SCAN gives it over 0.3 eV at its one k-point. The others are averaged in, and the mean is unsound if they are the majority.", "By our own rule, a cell is partly crystallised if its cations' strongest Bragg peak is over half a perfect crystal's. Glassy ones have 0.15 to 0.4 of it, and some lie between.", "The hybrid's gaps of these glasses can miss those of real films by about 2 eV either way. Silica's is 9.9 eV against a measured 8.9 (Afanas'ev and Stesmans, 2000)."], "this_stack": {"electron_barrier_ev": 2.037, "hole_barrier_ev": 2.653, "r2scan_gap_at_one_k_point_ev": 1.112}, "mean_of_all_stacks": {"electron_barrier_ev": 1.91, "hole_barrier_ev": 2.78, "percent_with_a_gap": 100.0}, "partly_crystallised": false, "strongest_bragg_peak_of_the_cations": 0.293, "mean_atom_of_the_channel_faces": {"bonds_to_insulator_anions": 2.062, "bonds_to_insulator_cations": 0.0, "bonds_along_the_face": 0.0, "share_with_under_four_bonds": 0.0}, "largest_force_left_ev_angstrom": 0.135, "quench_ps": 13.8, "structure_from_learned_potential": {"lattice_angstrom": [[11.106, 0.0, 0.0], [0.0, 11.106, 0.0], [0.0, 0.0, 34.446]], "sites_fractional": [["Si", 0.9703, 0.9757, 0.3978], ["Ge", 0.2771, 0.2685, 0.3997], ["Si", 0.0318, 0.5222, 0.4063], ["Ge", 0.2318, 0.7422, 0.3991], ["Si", 0.5335, 0.0163, 0.4062], ["Ge", 0.7466, 0.2367, 0.394], ["Si", 0.483, 0.4823, 0.4085], ["Ge", 0.7763, 0.7491, 0.3998], ["Si", 0.1272, 0.3806, 0.3638], ["Ge", 0.3891, 0.1176, 0.364], ["Si", 0.1156, 0.8754, 0.3596], ["Ge", 0.3842, 0.6221, 0.3654], ["Si", 0.6178, 0.383, 0.3635], ["Ge", 0.8831, 0.1203, 0.3565], ["Si", 0.6234, 0.8681, 0.365], ["Ge", 0.8932, 0.6145, 0.3611], ["Si", 0.0091, 0.2544, 0.3221], ["Ge", 0.249, 0.0026, 0.3234], ["Si", 0.0021, 0.7477, 0.3204], ["Ge", 0.2505, 0.5043, 0.3229], ["Si", 0.5046, 0.2501, 0.3228], ["Ge", 0.7426, 0.9948, 0.3215], ["Si", 0.5026, 0.7487, 0.3238], ["Ge", 0.7481, 0.5012, 0.3231], ["Si", 0.1223, 0.125, 0.2821], ["Ge", 0.3778, 0.375, 0.2821], ["Si", 0.1223, 0.625, 0.2821], ["Ge", 0.3778, 0.875, 0.2821], ["Si", 0.6223, 0.125, 0.2821], ["Ge", 0.8778, 0.375, 0.2821], ["Si", 0.6223, 0.625, 0.2821], ["Ge", 0.8778, 0.875, 0.2821], ["Si", 0.0027, 0.0, 0.2418], ["Ge", 0.2472, 0.25, 0.2418], ["Si", 0.0027, 0.5, 0.2418], ["Ge", 0.2472, 0.75, 0.2418], ["Si", 0.5027, 0.0, 0.2418], ["Ge", 0.7472, 0.25, 0.2418], ["Si", 0.5027, 0.5, 0.2418], ["Ge", 0.7472, 0.75, 0.2418], ["Si", 0.1223, 0.375, 0.2015], ["Ge", 0.3778, 0.125, 0.2015], ["Si", 0.1223, 0.875, 0.2015], ["Ge", 0.3778, 0.625, 0.2015], ["Si", 0.6223, 0.375, 0.2015], ["Ge", 0.8778, 0.125, 0.2015], ["Si", 0.6223, 0.875, 0.2015], ["Ge", 0.8778, 0.625, 0.2015], ["Si", 0.0027, 0.25, 0.1612], ["Ge", 0.2472, 0.0, 0.1612], ["Si", 0.0027, 0.75, 0.1612], ["Ge", 0.2472, 0.5, 0.1612], ["Si", 0.5027, 0.25, 0.1612], ["Ge", 0.7472, 0.0, 0.1612], ["Si", 0.5027, 0.75, 0.1612], ["Ge", 0.7472, 0.5, 0.1612], ["Si", 0.1223, 0.125, 0.1209], ["Ge", 0.3778, 0.375, 0.1209], ["Si", 0.1223, 0.625, 0.1209], ["Ge", 0.3778, 0.875, 0.1209], ["Si", 0.6223, 0.125, 0.1209], ["Ge", 0.8778, 0.375, 0.1209], ["Si", 0.6223, 0.625, 0.1209], ["Ge", 0.8778, 0.875, 0.1209], ["Si", 0.0031, 0.9977, 0.0781], ["Ge", 0.2424, 0.2561, 0.0797], ["Si", 0.9979, 0.5075, 0.0795], ["Ge", 0.2413, 0.7516, 0.0796], ["Si", 0.5011, 0.0047, 0.0814], ["Ge", 0.7458, 0.2525, 0.0798], ["Si", 0.4969, 0.5069, 0.0789], ["Ge", 0.7474, 0.7473, 0.0797], ["Si", 0.1156, 0.3803, 0.0382], ["Ge", 0.3864, 0.1417, 0.0421], ["Si", 0.1135, 0.8649, 0.0353], ["Ge", 0.3717, 0.6358, 0.0374], ["Si", 0.6208, 0.3846, 0.0394], ["Ge", 0.8833, 0.1307, 0.0391], ["Si", 0.615, 0.8759, 0.0414], ["Ge", 0.8986, 0.6531, 0.0376], ["Si", 0.9769, 0.2768, 0.9967], ["Ge", 0.2682, 0.9944, 0.0083], ["Si", 0.0741, 0.7595, 0.9727], ["Ge", 0.2247, 0.5228, 0.9967], ["Si", 0.5209, 0.2448, 0.9981], ["Ge", 0.7296, 0.0203, 0.0036], ["Si", 0.4735, 0.7846, 0.9979], ["Ge", 0.7727, 0.5025, 0.0045], ["O", 0.9271, 0.3256, 0.85], ["Hf", 0.6912, 0.7319, 0.6664], ["O", 0.623, 0.6292, 0.7127], ["Hf", 0.787, 0.99, 0.8375], ["O", 0.5134, 0.005, 0.7347], ["O", 0.8148, 0.2582, 0.4398], ["O", 0.1232, 0.6328, 0.4181], ["Hf", 0.1143, 0.2802, 0.6238], ["Sr", 0.9458, 0.4999, 0.6599], ["Hf", 0.8299, 0.9446, 0.7209], ["O", 0.1322, 0.1024, 0.6124], ["Sr", 0.8793, 0.4176, 0.9177], ["O", 0.4613, 0.0432, 0.6364], ["Sr", 0.1101, 0.042, 0.6868], ["O", 0.6371, 0.1222, 0.4101], ["Sr", 0.3829, 0.6668, 0.695], ["Hf", 0.3379, 0.299, 0.6888], ["Sr", 0.9253, 0.7206, 0.851], ["Sr", 0.5256, 0.5091, 0.9346], ["O", 0.6037, 0.0084, 0.8259], ["O", 0.0976, 0.3684, 0.7878], ["Sr", 0.4976, 0.8466, 0.5955], ["O", 0.7594, 0.857, 0.8738], ["O", 0.8765, 0.7189, 0.5584], ["Hf", 0.625, 0.094, 0.7749], ["Hf", 0.776, 0.9969, 0.6246], ["Sr", 0.711, 0.4193, 0.4769], ["O", 0.9332, 0.2854, 0.6375], ["O", 0.185, 0.2704, 0.8659], ["O", 0.6771, 0.397, 0.8764], ["Sr", 0.2073, 0.6211, 0.9038], ["O", 0.5068, 0.9831, 0.4511], ["O", 0.5151, 0.5752, 0.7962], ["O", 0.6516, 0.9972, 0.5737], ["Hf", 0.6387, 0.5449, 0.8355], ["O", 0.7559, 0.931, 0.775], ["O", 0.1954, 0.7944, 0.9477], ["O", 0.5376, 0.5387, 0.4471], ["O", 0.2452, 0.8649, 0.7137], ["O", 0.9941, 0.9615, 0.74], ["O", 0.4094, 0.4616, 0.6817], ["Sr", 0.3717, 0.1326, 0.4903], ["Sr", 0.5339, 0.4102, 0.7488], ["Hf", 0.1561, 0.9234, 0.8365], ["O", 0.4437, 0.989, 0.9055], ["O", 0.6283, 0.717, 0.5483], ["Sr", 0.6056, 0.4473, 0.654], ["Hf", 0.1409, 0.9252, 0.4683], ["O", 0.7546, 0.6745, 0.444], ["Sr", 0.0693, 0.7536, 0.7421], ["O", 0.7888, 0.1532, 0.7983], ["O", 0.7782, 0.1304, 0.8757], ["O", 0.8692, 0.3749, 0.9883], ["O", 0.528, 0.7221, 0.9601], ["O", 0.7728, 0.5985, 0.6344], ["Hf", 0.7397, 0.5953, 0.5736], ["O", 0.7595, 0.6534, 0.8122], ["O", 0.5272, 0.7086, 0.6453], ["O", 0.9618, 0.7974, 0.9456], ["O", 0.0235, 0.0357, 0.4378], ["O", 0.8343, 0.7684, 0.7091], ["Sr", 0.806, 0.5401, 0.7491], ["Sr", 0.5889, 0.2115, 0.5767], ["Hf", 0.1458, 0.4448, 0.7363], ["O", 0.8872, 0.9864, 0.5781], ["Sr", 0.5799, 0.7546, 0.4763], ["O", 0.9787, 0.4676, 0.4458], ["O", 0.9733, 0.9679, 0.8376], ["O", 0.0574, 0.82, 0.5009], ["O", 0.4073, 0.8406, 0.7833], ["O", 0.2245, 0.0341, 0.7951], ["O", 0.819, 0.5043, 0.5297], ["O", 0.1535, 0.3791, 0.6781], ["O", 0.5237, 0.2287, 0.7885], ["O", 0.7346, 0.5432, 0.9557], ["Hf", 0.2853, 0.9311, 0.9209], ["O", 0.8713, 0.8787, 0.4126], ["O", 0.076, 0.3565, 0.5764], ["Sr", 0.859, 0.3191, 0.5672], ["O", 0.5171, 0.2529, 0.6919], ["O", 0.2826, 0.8207, 0.8692], ["O", 0.7606, 0.983, 0.9548], ["O", 0.2258, 0.2142, 0.4444], ["O", 0.3935, 0.156, 0.5569], ["Hf", 0.8428, 0.226, 0.6864], ["Sr", 0.2411, 0.2573, 0.9333], ["Sr", 0.6054, 0.1154, 0.9188], ["O", 0.6751, 0.9249, 0.6767], ["Sr", 0.7377, 0.7661, 0.9396], ["O", 0.4757, 0.2826, 0.9551], ["O", 0.7237, 0.1177, 0.721], ["O", 0.0174, 0.539, 0.8799], ["Sr", 0.0893, 0.9175, 0.5651], ["O", 0.195, 0.0304, 0.5075], ["O", 0.2921, 0.9152, 0.5885], ["Hf", 0.333, 0.9695, 0.7489], ["O", 0.25, 0.5029, 0.8473], ["O", 0.2317, 0.5972, 0.743], ["O", 0.6226, 0.1403, 0.9898], ["Sr", 0.6082, 0.7692, 0.7675], ["O", 0.3082, 0.3527, 0.7451], ["O", 0.2981, 0.1209, 0.7138], ["Sr", 0.9266, 0.6568, 0.4911], ["O", 0.7485, 0.8809, 0.4968], ["Hf", 0.7647, 0.2868, 0.8381], ["Sr", 0.9604, 0.0313, 0.9222], ["Sr", 0.3102, 0.6554, 0.8053], ["O", 0.7139, 0.408, 0.7979], ["O", 0.1063, 0.7679, 0.8126], ["O", 0.2872, 0.4748, 0.9515], ["Sr", 0.5082, 0.8434, 0.8591], ["O", 0.9866, 0.2196, 0.7178], ["O", 0.7377, 0.8225, 0.6144], ["O", 0.8947, 0.0303, 0.6684], ["O", 0.3889, 0.3737, 0.4182], ["O", 0.0181, 0.2378, 0.9533], ["Hf", 0.7685, 0.8631, 0.5523], ["O", 0.2702, 0.8294, 0.4407], ["O", 0.7083, 0.2424, 0.5188], ["Sr", 0.3157, 0.2472, 0.8069], ["O", 0.2229, 0.0547, 0.9622], ["O", 0.0957, 0.6117, 0.977], ["O", 0.5663, 0.6372, 0.8788], ["Sr", 0.7236, 0.0794, 0.4768], ["O", 0.7774, 0.3888, 0.6963], ["O", 0.3832, 0.8959, 0.9843], ["O", 0.1578, 0.0096, 0.8892], ["O", 0.696, 0.156, 0.6417], ["O", 0.0005, 0.5469, 0.7238], ["Hf", 0.0993, 0.4084, 0.8453], ["Sr", 0.0073, 0.1512, 0.7823], ["Hf", 0.5647, 0.0841, 0.6817], ["O", 0.6675, 0.4307, 0.5872], ["Sr", 0.026, 0.2565, 0.4616], ["Hf", 0.3187, 0.0851, 0.6024], ["O", 0.3, 0.2522, 0.6324]]}, "structure_after_r2scan": {"lattice_angstrom": [[11.106, 0.0, 0.0], [0.0, 11.106, 0.0], [0.0, 0.0, 34.446]], "sites_fractional": [["Si", 0.9636, 0.9768, 0.3984], ["Ge", 0.2762, 0.2607, 0.4022], ["Si", 0.0334, 0.52, 0.4045], ["Ge", 0.2317, 0.7411, 0.4003], ["Si", 0.5329, 0.0085, 0.4058], ["Ge", 0.7387, 0.234, 0.3973], ["Si", 0.4833, 0.4733, 0.4101], ["Ge", 0.7713, 0.751, 0.3985], ["Si", 0.1296, 0.3742, 0.3642], ["Ge", 0.3885, 0.1155, 0.3648], ["Si", 0.1144, 0.8745, 0.3612], ["Ge", 0.3863, 0.6221, 0.3673], ["Si", 0.6164, 0.3785, 0.3642], ["Ge", 0.8789, 0.1248, 0.3578], ["Si", 0.6231, 0.867, 0.3632], ["Ge", 0.892, 0.6163, 0.3613], ["Si", 0.0078, 0.2539, 0.322], ["Ge", 0.2477, 0.0016, 0.3236], ["Si", 0.0018, 0.7479, 0.3204], ["Ge", 0.2516, 0.5033, 0.3237], ["Si", 0.5031, 0.2482, 0.3229], ["Ge", 0.7433, 0.9953, 0.3213], ["Si", 0.5005, 0.7473, 0.3231], ["Ge", 0.7472, 0.4993, 0.3234], ["Si", 0.1223, 0.125, 0.2821], ["Ge", 0.3778, 0.375, 0.2821], ["Si", 0.1223, 0.625, 0.2821], ["Ge", 0.3778, 0.875, 0.2821], ["Si", 0.6223, 0.125, 0.2821], ["Ge", 0.8778, 0.375, 0.2821], ["Si", 0.6223, 0.625, 0.2821], ["Ge", 0.8778, 0.875, 0.2821], ["Si", 0.0027, 0.0, 0.2418], ["Ge", 0.2472, 0.25, 0.2418], ["Si", 0.0027, 0.5, 0.2418], ["Ge", 0.2472, 0.75, 0.2418], ["Si", 0.5027, 0.0, 0.2418], ["Ge", 0.7472, 0.25, 0.2418], ["Si", 0.5027, 0.5, 0.2418], ["Ge", 0.7472, 0.75, 0.2418], ["Si", 0.1223, 0.375, 0.2015], ["Ge", 0.3778, 0.125, 0.2015], ["Si", 0.1223, 0.875, 0.2015], ["Ge", 0.3778, 0.625, 0.2015], ["Si", 0.6223, 0.375, 0.2015], ["Ge", 0.8778, 0.125, 0.2015], ["Si", 0.6223, 0.875, 0.2015], ["Ge", 0.8778, 0.625, 0.2015], ["Si", 0.0027, 0.25, 0.1612], ["Ge", 0.2472, 0.0, 0.1612], ["Si", 0.0027, 0.75, 0.1612], ["Ge", 0.2472, 0.5, 0.1612], ["Si", 0.5027, 0.25, 0.1612], ["Ge", 0.7472, 0.0, 0.1612], ["Si", 0.5027, 0.75, 0.1612], ["Ge", 0.7472, 0.5, 0.1612], ["Si", 0.1223, 0.125, 0.1209], ["Ge", 0.3778, 0.375, 0.1209], ["Si", 0.1223, 0.625, 0.1209], ["Ge", 0.3778, 0.875, 0.1209], ["Si", 0.6223, 0.125, 0.1209], ["Ge", 0.8778, 0.375, 0.1209], ["Si", 0.6223, 0.625, 0.1209], ["Ge", 0.8778, 0.875, 0.1209], ["Si", 0.0052, 0.9953, 0.0792], ["Ge", 0.244, 0.2537, 0.081], ["Si", 0.997, 0.5074, 0.0801], ["Ge", 0.2462, 0.7493, 0.0802], ["Si", 0.5009, 0.0027, 0.0817], ["Ge", 0.7468, 0.2508, 0.0811], ["Si", 0.4975, 0.5062, 0.0797], ["Ge", 0.7476, 0.7461, 0.0806], ["Si", 0.1174, 0.3773, 0.0408], ["Ge", 0.3832, 0.1371, 0.0426], ["Si", 0.1187, 0.8626, 0.0371], ["Ge", 0.3779, 0.6352, 0.0368], ["Si", 0.6208, 0.3814, 0.0415], ["Ge", 0.8847, 0.1282, 0.0414], ["Si", 0.6179, 0.8737, 0.0422], ["Ge", 0.898, 0.6532, 0.0378], ["Si", 0.9783, 0.2738, 0.0004], ["Ge", 0.2697, 0.9887, 0.0078], ["Si", 0.09, 0.7548, 0.9767], ["Ge", 0.2259, 0.5178, 0.0004], ["Si", 0.5226, 0.2389, 0.0018], ["Ge", 0.7336, 0.0186, 0.0059], ["Si", 0.4816, 0.7855, 0.9966], ["Ge", 0.7725, 0.497, 0.0073], ["O", 0.9182, 0.271, 0.8596], ["Hf", 0.6877, 0.6744, 0.6704], ["O", 0.6238, 0.5817, 0.7188], ["Hf", 0.7799, 0.9322, 0.8407], ["O", 0.5027, 0.9518, 0.7386], ["O", 0.8028, 0.2572, 0.4435], ["O", 0.1252, 0.6287, 0.4169], ["Hf", 0.1128, 0.236, 0.6292], ["Sr", 0.9412, 0.4442, 0.6644], ["Hf", 0.8281, 0.8845, 0.7236], ["O", 0.1289, 0.0606, 0.612], ["Sr", 0.8593, 0.386, 0.921], ["O", 0.4488, 0.9862, 0.6405], ["Sr", 0.1019, 0.9807, 0.6852], ["O", 0.6335, 0.1155, 0.414], ["Sr", 0.3849, 0.613, 0.7059], ["Hf", 0.3307, 0.2405, 0.6932], ["Sr", 0.9123, 0.6683, 0.8514], ["Sr", 0.5151, 0.498, 0.9415], ["O", 0.5969, 0.9237, 0.8253], ["O", 0.0888, 0.3109, 0.7952], ["Sr", 0.4826, 0.7851, 0.6012], ["O", 0.7574, 0.8042, 0.8804], ["O", 0.8669, 0.6782, 0.559], ["Hf", 0.6192, 0.0323, 0.7782], ["Hf", 0.7669, 0.9374, 0.6287], ["Sr", 0.676, 0.3694, 0.4898], ["O", 0.9296, 0.2272, 0.642], ["O", 0.1788, 0.2264, 0.8739], ["O", 0.6643, 0.3358, 0.8804], ["Sr", 0.1875, 0.5967, 0.9063], ["O", 0.5029, 0.9599, 0.4489], ["O", 0.5035, 0.5049, 0.7981], ["O", 0.6363, 0.9382, 0.5823], ["Hf", 0.6213, 0.4819, 0.8389], ["O", 0.7606, 0.8711, 0.7781], ["O", 0.2172, 0.7727, 0.9528], ["O", 0.5392, 0.5184, 0.4502], ["O", 0.2277, 0.8093, 0.7109], ["O", 0.9926, 0.905, 0.7421], ["O", 0.4068, 0.4038, 0.6912], ["Sr", 0.3599, 0.0875, 0.4909], ["Sr", 0.5292, 0.3423, 0.7525], ["Hf", 0.1491, 0.8697, 0.8382], ["O", 0.4346, 0.9797, 0.9054], ["O", 0.6204, 0.6704, 0.5514], ["Sr", 0.5933, 0.3969, 0.6553], ["Hf", 0.1174, 0.906, 0.4685], ["O", 0.7427, 0.6778, 0.4419], ["Sr", 0.0675, 0.6925, 0.7446], ["O", 0.7816, 0.094, 0.8029], ["O", 0.7613, 0.0737, 0.8779], ["O", 0.8706, 0.3711, 0.9924], ["O", 0.5368, 0.7307, 0.957], ["O", 0.7688, 0.5398, 0.6376], ["Hf", 0.7365, 0.5527, 0.5766], ["O", 0.7409, 0.5956, 0.8181], ["O", 0.5236, 0.6412, 0.65], ["O", 0.9834, 0.7993, 0.9485], ["O", 0.0089, 0.0333, 0.4403], ["O", 0.8408, 0.7106, 0.7098], ["Sr", 0.7957, 0.4835, 0.7523], ["Sr", 0.5923, 0.1527, 0.5785], ["Hf", 0.1393, 0.3818, 0.7428], ["O", 0.8752, 0.9369, 0.582], ["Sr", 0.5639, 0.7331, 0.4749], ["O", 0.9815, 0.4655, 0.4441], ["O", 0.9643, 0.9135, 0.839], ["O", 0.0274, 0.8001, 0.499], ["O", 0.3899, 0.7574, 0.7699], ["O", 0.223, 0.9706, 0.7959], ["O", 0.8148, 0.4617, 0.5318], ["O", 0.1494, 0.3205, 0.6838], ["O", 0.5216, 0.1649, 0.7968], ["O", 0.7305, 0.5326, 0.9583], ["Hf", 0.2794, 0.9133, 0.9201], ["O", 0.8585, 0.8857, 0.4137], ["O", 0.0691, 0.3433, 0.5895], ["Sr", 0.8617, 0.2793, 0.5707], ["O", 0.5093, 0.1922, 0.6968], ["O", 0.2837, 0.7867, 0.8721], ["O", 0.767, 0.9788, 0.9576], ["O", 0.2263, 0.2016, 0.4468], ["O", 0.3941, 0.1066, 0.5583], ["Hf", 0.8328, 0.1699, 0.6895], ["Sr", 0.2432, 0.2493, 0.9394], ["Sr", 0.595, 0.1081, 0.9216], ["O", 0.6672, 0.8647, 0.6811], ["Sr", 0.7682, 0.7572, 0.9506], ["O", 0.4714, 0.275, 0.9594], ["O", 0.7169, 0.0583, 0.7253], ["O", 0.0019, 0.4959, 0.8842], ["Sr", 0.0791, 0.8782, 0.5652], ["O", 0.1762, 0.9992, 0.5098], ["O", 0.2835, 0.8695, 0.5894], ["Hf", 0.3204, 0.9082, 0.747], ["O", 0.2341, 0.4598, 0.8559], ["O", 0.2245, 0.5322, 0.7508], ["O", 0.6271, 0.1385, 0.9922], ["Sr", 0.5998, 0.7178, 0.7751], ["O", 0.2966, 0.2799, 0.751], ["O", 0.2887, 0.0595, 0.7124], ["Sr", 0.9045, 0.6267, 0.4901], ["O", 0.7249, 0.8527, 0.5008], ["Hf", 0.7597, 0.2306, 0.842], ["Sr", 0.9639, 0.0288, 0.9212], ["Sr", 0.3115, 0.6002, 0.812], ["O", 0.7097, 0.351, 0.802], ["O", 0.1023, 0.7104, 0.8178], ["O", 0.2847, 0.467, 0.9553], ["Sr", 0.5252, 0.7948, 0.879], ["O", 0.9746, 0.1689, 0.722], ["O", 0.7347, 0.7616, 0.6181], ["O", 0.8867, 0.9751, 0.672], ["O", 0.3818, 0.372, 0.4197], ["O", 0.0169, 0.2309, 0.9572], ["Hf", 0.7523, 0.8187, 0.5548], ["O", 0.2597, 0.8198, 0.4447], ["O", 0.7218, 0.1842, 0.5234], ["Sr", 0.3092, 0.1828, 0.814], ["O", 0.2153, 0.0381, 0.9612], ["O", 0.096, 0.606, 0.9824], ["O", 0.5315, 0.5773, 0.8783], ["Sr", 0.7524, 0.0407, 0.4731], ["O", 0.7648, 0.3325, 0.6992], ["O", 0.3922, 0.8983, 0.9856], ["O", 0.1474, 0.9722, 0.8873], ["O", 0.6878, 0.0988, 0.6462], ["O", 0.9943, 0.4843, 0.7296], ["Hf", 0.0895, 0.3591, 0.8518], ["Sr", 0.9996, 0.0904, 0.7837], ["Hf", 0.5562, 0.026, 0.6849], ["O", 0.6604, 0.3838, 0.5869], ["Sr", 0.0204, 0.2587, 0.457], ["Hf", 0.315, 0.038, 0.6036], ["O", 0.2997, 0.2047, 0.6352]]}, "definitions": "The barrier for holes is the channel's valence edge less the insulator's, and that for electrons is the insulator's conduction edge less the channel's. By our own rule, the glass's valence edge passes over one filled level for every 20 anions, which in oxides usually puts it 0.2 to 0.7 eV under the highest, and with nitrogen can put it further. Its conduction edge passes over up to as many empty levels that are spread over fewer than ten atoms.", "run_times": ["r²SCAN and HSE06 on the channel's crystal in our DFT code (8 atoms): 40 s on 16 vCPUs (AMD EPYC).", "melt, quench and vibrations of the glass with PET-MAD, 6 runs (101 atoms): 1,459 to 1,551 s each on 4 vCPUs (AMD EPYC).", "r²SCAN relaxation of the glass in our DFT code, 6 runs (101 atoms): 190 to 636 s each on 16 vCPUs (AMD EPYC, Intel Xeon).", "levels of the glass in our DFT code, once with HSE06 and twice with dielectric-dependent PBE0, 6 runs (101 atoms): 449 to 887 s each on 16 vCPUs (AMD EPYC, Intel Xeon).", "melt and quench of the insulator on the channel with PET-MAD, 10 runs (224 atoms): 531 to 1,020 s each on 16 vCPUs (AMD EPYC, Intel Xeon).", "r²SCAN relaxation of the stack in our DFT code, 10 runs (224 atoms): 263 to 1,300 s each on 16 vCPUs (AMD EPYC, Intel Xeon)."]}